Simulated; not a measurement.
{"formula": "Sr2MgZrS5", "space_group": "Cmc2_1", "property": "orbital make-up of the electronic states", "method": {"name": "r²SCAN, with Löwdin's projections of the states", "program": "our DFT code", "known_error": "In our tests on 61 crystals, our DFT code and VASP agreed within 0.05 eV on a centre and 1 point on a share nine times in ten, but another choice of orbitals often changes a share by 10 to 60% of itself, and typically moves a centre by 0.1 eV, or by 0.3 for an early metal's d and 0.7 for a metal's p."}, "notes": ["Our DFT code projects the states on free atoms' orbitals, made orthogonal by Löwdin's method, and our own script averages over energy, so counts and shares are approximate.", "A shell's centre is the mean energy of the middle 80% of its filled states, over all its element's atoms, and its marks are the means around their 10% and 90% points. Its count includes its share of the bonds, so a formally empty shell has one too.", "Energies are from the valence-band top, and states are counted down to −17 eV. A shell may have gaps between its marks, so its centre is a mean and needn't be a level. Weight in a distant band can pull a mark far out, and the centre too.", "The shares of the highest filled and the lowest empty state are means over any states that are degenerate with them. Those within 0.3 eV can differ, since a flatter band nearby can outweigh that state.", "The rest of the states lies in shells that aren't named, such as most elements' outer s, or in no orbital, as between the atoms. Most metals' empty p shells aren't projected on, so their neighbours' counts and shares take in part of that weight.", "The empty d shell of Sr is projected on for the shares, and not for the counts.", "The d shell of Sr is wide enough to take in part of the neighbours' states, so its weight in the filled states can be too high.", "The remaining notes are on the crystal's structure and ground state.", "The gap in r²SCAN is typically 20 to 30% too narrow, by our tests."], "values": {"filled_shells": {"Zr 4d": {"electrons_per_atom": 2.5, "centre_eV": null, "lower_mark_eV": null, "upper_mark_eV": -1.4}, "S 3p": {"electrons_per_atom": 5.2, "centre_eV": -1.82, "lower_mark_eV": -3.3, "upper_mark_eV": -0.6}}, "shares_within_0.3_eV_of_the_valence_band_top_percent": {"S 3p": 95, "Sr 4d": 2, "Zr 4d": 1, "the rest": 2}, "shares_within_0.3_eV_of_the_conduction_band_bottom_percent": {"Zr 4d": 72, "S 3p": 11, "Sr 4d": 7, "the rest": 9}, "shares_of_the_highest_filled_state_percent": {"S 3p": 97, "Sr 4d": 1, "the rest": 1}, "shares_of_the_lowest_empty_state_percent": {"Zr 4d": 68, "Sr 4d": 12, "S 3p": 9, "the rest": 11}}, "structure": {"cell": {"a": 3.95, "b": 16.83, "c": 12.851}, "sites": [["Sr", "4a", 0, 0.0946, 0], ["Sr", "4a", 0, 0.1305, 0.3636], ["Mg", "4a", 0, 0.4486, 0.219], ["Zr", "4a", 0, 0.2196, 0.6451], ["S", "4a", 0, 0.0668, 0.6127], ["S", "4a", 0, 0.2731, 0.0075], ["S", "4a", 0, 0.3004, 0.2752], ["S", "4a", 0, 0.3667, 0.6712], ["S", "4a", 0, 0.4986, 0.8897]], "relaxed_in": "r²SCAN", "starting_structure": "a calculated one from the Alexandria database"}, "ground_state": {"method": "r²SCAN", "program": "our DFT code", "energy_above_hull_meV_per_atom": 36, "magnetic_order": "none"}, "notes_on_the_results": {"notes": ["Part of Zr 4d lies far down, among the s bands, which pull its lower mark down to −9.7 eV, and can pull its centre too, which comes out at −3.17 eV, so neither is given as a value."]}, "run_times": {"this_property": ["Our DFT code, r²SCAN single point with density of states, 2 runs (18 atoms, 147 k-points, 1,125-point k-mesh for the density of states): 96 s to 1.7 min each on 16 vCPUs (AMD EPYC).", "Of these, the runs added for the analysis of the shells (methods run: r²SCAN) used 26 vCPU-minutes.", "Of these, the runs added for the analysis of the band edges (methods run: r²SCAN) used 27 vCPU-minutes.", "A calculation may also rest on runs that weren't added for it."]}}